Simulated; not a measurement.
{"formula": "Ag0.746Rh0.254", "space_group": "Fm-3m", "property": "random alloy", "of": {"alloy": "Ag1-xRhx", "x": 0.254}, "method": {"name": "r²SCAN on a special quasirandom cell of 63 atoms, at 0 K and without the entropy of mixing", "program": "The DFT code, and icet 4.0 for the arrangement", "known_error": "In our tests on six alloys of two metals, the mixing energy missed the measured or fitted one by 17 meV per atom on average, and by 48 in Cu–Au."}, "notes": ["Neither end member was found to have moments, and the cell was calculated without spin.", "The distances are means over each shared site's 12 nearest atoms.", "The formation energy is relative to fcc Ag and fcc Rh.", "Our list of phases has no other structure of this formula, so none was compared."], "structure": {"cell": {"a": 4.024}, "sites": [[{"Ag": 0.746, "Rh": 0.254}, "4a", 0, 0, 0]], "relaxed_in": "r²SCAN", "starting_structure": "one between the relaxed Ag and Rh, both begun in the structure of Ag, which is a measured one from the Crystallography Open Database"}, "values": {"mixing_energy_meV_per_atom": 145.3, "interaction_parameter_eV_per_shared_site": 0.767, "formation_energy_eV_per_atom": 0.147, "density_g_per_cm3": 10.87, "volume_Å3_per_atom": 16.29, "volume_above_vegards_law_percent": -0.3, "mean_nearest_neighbour_distances_Å": {"Ag–Ag": 2.86, "Ag–Rh": 2.86, "Rh–Rh": 2.7}}, "ground_state": {"method": "r²SCAN", "program": "dft", "energy_above_hull_meV_per_atom": 147}, "notes_on_the_results": {"notes": ["The mixing energy takes the end members on their usual meshes, and would be 147.3 meV per atom with them on the cell's own k-points. In our tests on small cells of metals, the k-points left errors of up to 4 meV per atom in the mixing energy.", "The structure is the supercell's average, in Ag's symmetry, and the atoms lie up to 0.22 Å from its sites. A learned potential took the relaxation's first steps, and DFT finished it."]}, "run_times": {"this_property": ["r²SCAN single point, 11 runs: from 1 s (1 atom, 8×8×8 k-mesh, spin-polarised) to 32 s (1 atom, 6,300 k-points) on 4 vCPUs, summing to 99 s.", "r²SCAN single point (63 atoms, 100 k-points): 55 min on 16 vCPUs (AMD EPYC).", "r²SCAN relaxation, 6 runs (1 atom): from 4 s (19×19×19 k-mesh, 4 steps) to 17 s (13×13×13 k-mesh, spin-polarised, 5 steps) on 4 vCPUs, summing to 46 s.", "r²SCAN relaxation (63 atoms, 48 k-points, 5 steps): 30 min on 16 vCPUs (AMD EPYC).", "r²SCAN single point with band energies, 2 runs (1 atom): 2 s (14×14×14 k-mesh, bands at 376 k-points) and 4 s (15×15×15 k-mesh, bands at 413 k-points) on 4 vCPUs.", "The learned potential PET-MAD, first guess at the structure, which DFT may not use (1 atom): 12 s on 4 vCPUs (AMD EPYC).", "The learned potential PET-MAD, relaxations of the shaken end members, with the choice of their supercell (63 atoms): 58 s on 4 vCPUs (AMD EPYC).", "icet and the learned potential PET-MAD, search for a special quasirandom structure, and its relaxation to start DFT from (63 atoms): 53 s on 4 vCPUs (AMD EPYC).", "Together these used 23 vCPU-hours.", "Its runs, timed or not, include those on its pure end members."]}}